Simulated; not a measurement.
{"formula": "Sr2Sb2O2S3", "space_group": "C2/m", "property": "surface energy and band edges", "of": {"face": "(0 0 1)", "termination": "half a plane of S, with Sb at 1.11 Å beneath it as cut"}, "method": {"name": "r²SCAN on a slab, with HSE06 for the band edges that are marked so", "program": "dft", "known_error": "In our tests on ten faces, ionisation energies were on average 0.4 eV off in HSE06 and 0.8 in r²SCAN, and up to 1.1 and 1.7 too low (MgO), and seven faces' affinities 0.3 and 0.4 eV off on average, and up to 0.9 and 1.2; the surface energy is untested."}, "notes": ["The cut leaves half of one plane on each side, and a face that ends in a whole plane can have very different values.", "The cut breaks 7.9 Sb–S (2.84 Å) and 3.9 Sr–S (3.15 Å) bonds per nm², for the two new faces together.", "The slab is bare and stoichiometric. A learned potential (PET-OMat) chose its cut and starting positions, from which r²SCAN relaxed it, with its middle held. A reconstruction may have been missed.", "The values leave out spin–orbit coupling.", "The remaining notes are on the crystal's structure and ground state.", "The gap in r²SCAN is typically 20 to 30% too narrow, by our tests."], "values": {"surface_energy_J_per_m2": 0.29, "ionisation_energy_eV": 5.19, "electron_affinity_eV": 3.85, "ionisation_energy_hse06_eV": 5.39, "electron_affinity_hse06_eV": 3.74, "gap_at_face_eV": 1.34, "tensile_surface_stress_averaged_over_directions_N_per_m": -0.1, "outer_atoms_move_out_from_slab_middle_A": {"S": -0.05}}, "structure": {"cell": {"a": 13.006, "b": 3.904, "c": 9.479, "beta": 124.6}, "sites": [["Sr", "4i", 0.0933, 0, 0.3881], ["Sb", "4i", 0.3079, 0, 0.8576], ["O", "4i", 0.3151, 0, 0.6581], ["S", "2a", 0, 0, 0], ["S", "4i", 0.3661, 0, 0.2988]], "relaxed_in": "r²SCAN", "starting_structure": "a calculated one, made by putting other elements into a structure from the Materials Project or the Crystallography Open Database and relaxing it with the learned potential PET-OMat", "slab": {"atoms": 54, "thickness_A": 23.4, "surface_cell": {"a": 6.79, "b": 7.81, "gamma": 73.3}}}, "ground_state": {"method": "r²SCAN", "program": "dft", "energy_above_hull_meV_per_atom": 5, "magnetic_order": "none"}, "run_times": {"this_property": ["The learned potential PET-OMat, first guess at the structure, which DFT may not use (9 atoms): 12 s on 4 vCPUs (AMD EPYC).", "The learned potential PET-OMat, screening and relaxations of candidate slabs, 3 runs (at most 128 atoms): from 58 s (1 face) to 4.8 min (14 faces) on 16 vCPUs (AMD EPYC), summing to 7.2 min.", "r²SCAN relaxation in a fixed cell, 9 runs (cell with vacuum): from 11 s (18 atoms, 10 k-points, 7 steps) to 2.4 min (81 atoms, 16 k-points, 5 steps) on 16 vCPUs, summing to 9.0 min.", "r²SCAN single point, 7 runs: from 9 s (9 atoms, 72 k-points) to 47 s (36 atoms, 4 k-points, cell with vacuum) on 4 vCPUs (Intel Xeon), summing to 2.9 min.", "r²SCAN single point, 9 runs: from 19 s (27 atoms, 18 k-points, cell with vacuum) to 3.6 min (81 atoms, 30 k-points, cell with vacuum) on 16 vCPUs, summing to 8.0 min.", "r²SCAN single point with band energies, 4 runs (cell with vacuum): from 46 s (27 atoms, 18 k-points, bands at 32 k-points) to 4.0 min (81 atoms, 30 k-points, bands at 14 k-points) on 16 vCPUs (Intel Xeon), summing to 8.5 min.", "r²SCAN single point with band energies, 2 runs (9 atoms, bands at 1 k-point): 10 s (54 k-points) and 12 s (81 k-points) on 4 vCPUs (Intel Xeon).", "HSE06 single point with band energies (9 atoms, 81 k-points, bands at 3 k-points): 10 s on 16 vCPUs (AMD EPYC).", "HSE06 single point, 3 runs (cell with vacuum): from 40 s (18 atoms, 8 k-points) to 3.9 min (54 atoms, 6 k-points) on 16 vCPUs (Intel Xeon), summing to 5.5 min.", "Together these used 10 vCPU-hours.", "These runs were for 4 cuts of its faces together."]}}